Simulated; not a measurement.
{"what": "Modifying a surface, as before an etch: added HF, on α-quartz SiO₂(0001) with 9.7 F per nm²", "coverage": "2 HF molecules in the cell, which is 1.4 per nm², or 2/7 for each (1×1) cell of the unreconstructed face", "series": "The coverage changes, through 1, 2, 4, 6 and 8 in the cell.", "method": "Plane-wave PAW DFT in our DFT code, with a smooth cutoff centred on 570 eV, a Γ-centred 2×2 mesh, a dipole correction, and Gaussian smearing of 0.02 eV, extrapolated to zero. Slabs and gases were relaxed in r²SCAN+rVV10. RPBE, rev-vdW-DF2 and HSE06 are single points on the r²SCAN+rVV10 structures and lattice, and of those only rev-vdW-DF2 has dispersion. The cell keeps the untreated lattice, so a modified layer can be strained. Energies have no zero-point, thermal or spin–orbit terms, and none is a barrier. Each slab's energy had a search for lower electronic states, spin-polarised ones included (a lighter one in HSE06). Each gas is the lowest of a few shapes, in each functional's own lowest spin, which needn't be the measured ground state.", "starting_surface": "F₁₄H₁₄O₇₀Si₃₅, over 143.6 Å². The slab was cut from the bulk crystal, with five planes of Si. Its lowest layers are held at the bulk's places, and their cut bonds are capped with OH. Its top was annealed with the learned potential PET-MAD-S 1.6, and r²SCAN+rVV10 then chose among several forms. Its highest filled level lies at its back.", "search": "Basin hopping with short anneals, on the learned potentials PET-MAD-XS and PET-MAD-S (1.6), which have no spin, tried 3,950 structures, with the added atoms on the surface, in its bonds and beneath it. From the lowest, 400 more were tried on another learned potential. In at least one round the lowest there didn't count, as part of its layer had come off or stood too high. The lowest structures at a neighbouring coverage (after a further search) were also tried here, first on a learned potential. The structure shown was missed by this coverage's own search, and found by a further search from a neighbouring coverage's lowest. The surface's own atoms could move, but none was added or lost. A structure didn't count if a molecule had come off (but for a hydride that hydrogen bonds hold), if two like added atoms had bonded, if one lay among the held atoms, or if it stood over 6 Å above the starting top. DFT calculated 21 of them and relaxed 21, with PET-MAD-S choosing the optimiser's steps. The lowest in this cell needn't be the real surface's form, nor one that it can reach.", "known_errors": "This surface's values haven't been checked against measurements. On elemental metals, r²SCAN+rVV10 overbound 14 measured adatoms by a mean 12% of their bonds (0.41 eV), and RPBE erred by 5%. Against nine measured enthalpies of reactions among main-group gases, the bare electronic energies were off by a mean 2% (0.16 eV) in r²SCAN+rVV10, 8% in RPBE, 5% in rev-vdW-DF2 and 2% in HSE06. Against four of tungsten's fluorides, which also lack spin–orbit coupling, r²SCAN+rVV10 overbound by a mean 7% (0.9 eV). Removal energies haven't been checked against measurements, and aren't etch rates. They can jump by several eV between coverages, with how well the hole heals. Of about 1,600 whose remaining atoms another calculation also reached, a fifth were over 10% lower with the rest in its lowest known form. RPBE's removal energies can be far below the others'. In one test each on Si, TiN and HfO₂, relaxing the slabs in RPBE at its own volume raised them by 1, 5 and 19% (up to 0.65 eV), which closed under a fifth of that difference. A second search, twice as hard and from another seed, ended over 0.05 eV a cell above or below the first in 3 of 78 plain overlayers, and in 33 of 76 rebuilt layers. Those 33 differed by a median 3% of the mean reaction energy (0.04 eV), and four by over 10%. On the same structures and one k-point, VASP differed from our DFT code by a mean 0.7% in both 173 reaction energies (0.01 eV) and 100 removal energies (0.03 eV). Lower structures can still have been missed. A rebuilt layer's shift of levels depends on the structure that its search ended in, which all the methods share. In 76 such layers a second search moved it by a mean 22% (0.24 eV) in r²SCAN+rVV10, and by up to 2 eV, with a change of sign. It moved 78 plain overlayers' shifts by a mean 4%, and seven of those by 0.05 to 0.5 eV.", "lowest_structure_in_r²SCAN+rVV10": "Back bonds broken in the cell: 2. Added atoms that lie beneath a neighbour, other than H on N, O or a halogen: 0. Atoms other than H, N, O, S and halogens that lie over 1.2 Å from the starting places that they best match: 1 Si (up to 1.2 Å). Still whole: 0 of the 2 HF. Formed, and still on the surface: 1 H₂O.", "reaction_energies_eV (negative is downhill)": [{"reaction": "HF(g) → HF(surface, split or whole)", "mean_from_the_starting_surface": {"r²SCAN+rVV10": -0.56, "RPBE": -0.29, "rev-vdW-DF2": -0.45, "HSE06": -0.39}, "methods_on_its_sign": "they agree", "mean_from_1_to_2_in_the_cell": {"r²SCAN+rVV10": -0.61, "RPBE": -0.33, "rev-vdW-DF2": -0.5, "HSE06": -0.42}}], "taking_off_an_atom": {"about": "The energy to take one atom of the surface into the gas, alone or with ligands from within 5 Å. PET-MAD-S ranked up to 12 unlike atoms that have enough within that reach, mostly with only their own and the nearest others, and DFT relaxed what the easiest of those left behind. That had no further search, so each value is an upper bound on its reaction's energy in this cell. A lone atom was taken from a modified site. Bonds and moves are net changes, since a like atom can drop into the hole. Only these products were tried.", "from_this_surface": [{"leaves_as": "SiF₄(g)", "its_unpaired_electrons_in_r²SCAN+rVV10": 0, "energy_eV": {"r²SCAN+rVV10": 2.21, "RPBE": 1.14, "rev-vdW-DF2": 1.91, "HSE06": 1.56}, "methods_on_the_sign": "they agree", "bonds_cut": {"Si–O": 1, "Si–F": 1}, "net_bonds_gained_by_the_rest": {"Si–O": 1}, "its_ligands": "It had 3 of its 4 ligands, and took 1 from other atoms.", "atoms_tried": 7, "largest_move_of_the_rest_Å": 1.63}, {"leaves_as": "H₂O(g)", "its_unpaired_electrons_in_r²SCAN+rVV10": 0, "energy_eV": {"r²SCAN+rVV10": 0.35, "RPBE": 0.0, "rev-vdW-DF2": 0.26, "HSE06": 0.16}, "methods_on_the_sign": "too near zero to tell", "its_ligands": "It had 2 of its 2 ligands already.", "atoms_tried": 1, "largest_move_of_the_rest_Å": 0.24}]}, "the_modified_layer": {"about": "All in r²SCAN+rVV10, as means over each group. For the surface's own atoms, two numbers are the values before and after the modification. Bonds are judged by distance. A back bond joins two of the starting surface's atoms, other than H and terminal groups, and counts as broken once it's 25% longer or another atom has gone into it. ICOHP (more negative for a stronger covalent bond, and not a bond energy) and the bond order ICOBI come from our DFT code's own, still provisional projection, and compare only between bonds of the same elements. Bader's charges are left out where their basins are in doubt. Löwdin's depend on the projection, and show only trends.", "added_atoms": [{"atoms": "2 F, bonded to 1 Si", "height_over_those_Å": 0.81, "Bader_charge_e": -0.86, "Löwdin_charge_e": -0.47, "F–Si": {"length_Å": 1.569, "ICOHP_eV": -9.19, "ICOBI": 0.68}}, {"atoms": "2 H, bonded to 1 O", "height_over_those_Å": 0.15, "Bader_charge_e": 0.59, "Löwdin_charge_e": 0.42, "H–O": {"length_Å": 0.962, "ICOHP_eV": -9.27, "ICOBI": 0.81}}], "lowest_and_highest_added_atom_over_the_starting_top_Å": [-2.58, 1.28], "mean_distance_to_the_nearest_like_added_atom_Å": {"H": 1.53, "F": 4.51}, "the_surface's_atoms": [{"atoms": "1 lifted O, bonded to 2 H of the added atoms", "rise_Å": 3.32, "Bader_charge_e": [-1.68, -1.16], "change_of_Löwdin_charge_e": 0.13, "back_bonds_an_atom": {"before": 2.0, "kept": 0.0, "broken": 2.0}}, {"atoms": "2 Si, bonded to 1 F of the added atoms", "rise_Å": 0.41, "Bader_charge_e": [3.37, 3.38], "change_of_Löwdin_charge_e": 0.06, "back_bonds_an_atom": {"before": 3.0, "kept": 2.0, "broken": 1.0}, "kept_back_bonds": {"to": "O", "length_Å": [1.61, 1.603], "ICOHP_eV": [-9.15, -9.26], "ICOBI": [0.76, 0.772]}}], "broken_back_bonds_in_the_cell": 2, "held_by_hydrogen_bonds_alone": {"H₂O": 1}}, "levels_eV": {"about": "The edges are the highest filled and lowest empty levels on the mesh, from the vacuum over the top face. The whole slab's are often states of its untreated back, so the upper half's take only levels with a third or more of their weight above about the starting slab's middle, and can jump by 1 eV or more as a level crosses that share. They are a thin slab's, which may be surface states, and aren't the bulk's ionisation energy or electron affinity.", "edges": {"r²SCAN+rVV10": {"before": {"whole_slab": [-9.33, -2.79], "upper_half": [-9.57, -2.05]}, "after": {"whole_slab": [-8.18, -2.6], "upper_half": [-8.18, -1.9]}}, "HSE06": {"before": {"whole_slab": [-10.29, -2.57], "upper_half": [-10.51, -1.88]}, "after": {"whole_slab": [-9.21, -2.39], "upper_half": [-9.21, -1.73]}}}, "rise_of_the_vacuum_level_over_the_held_atoms'_potential": {"r²SCAN+rVV10": -0.19, "RPBE": -0.18, "rev-vdW-DF2": -0.18, "HSE06": -0.19}}, "other_structures": {"others_that_r²SCAN+rVV10_relaxed_to_within_0.01_to_0.2_eV_a_cell": 2, "some_with_other_sites_or_bonds (which needn't be the next lowest)": [{"r²SCAN+rVV10_energy_above_this_one_eV_a_cell": 0.12, "added_atoms": "2 F bonded to 1 Si; 2 H bonded to 1 O. Broken bonds of the surface's own: 3. New ones: 1."}, {"r²SCAN+rVV10_energy_above_this_one_eV_a_cell": 0.25, "added_atoms": "1 F bonded to 1 H; 1 F bonded to 1 Si; 1 H bonded to 1 F; 1 H bonded to 1 O. Broken bonds of the surface's own: 1."}, {"r²SCAN+rVV10_energy_above_this_one_eV_a_cell": 0.44, "added_atoms": "2 F bonded to 1 H; 2 H bonded to 1 F. Broken bonds of the surface's own: 0."}]}, "structure": {"about": "Relaxed in r²SCAN+rVV10, in Cartesian Å, and without its 63 deepest atoms.", "cell": [[12.878, 0.0, 0.0], [-6.439, 11.153, 0.0], [0.0, 0.0, 29.0]], "added": ["H 7.80 3.58 12.81", "H 8.78 2.51 12.31", "F 7.06 7.87 12.23", "F 4.10 6.91 8.95"], "others": ["O 7.85 2.71 12.41", "F 10.25 1.27 11.55", "F 1.00 4.48 11.53", "F 9.26 6.03 11.52", "F 0.02 9.23 11.52", "F 4.65 7.64 11.51", "F -4.56 10.86 11.50", "F 5.38 3.02 11.43", "Si 6.12 7.31 11.10", "F 6.27 5.75 11.04", "F 6.67 0.87 10.72", "F 5.01 10.40 10.66", "F 10.45 4.00 10.64", "F 1.23 7.20 10.63", "F 2.23 2.46 10.63", "F -3.36 8.81 10.63", "Si 6.18 2.30 10.30", "Si 1.64 3.87 10.24", "Si 0.66 8.62 10.24", "Si 10.85 0.64 10.24", "Si -2.99 5.42 10.23", "Si -3.91 10.23 10.22", "O 1.87 9.52 9.70", "O 2.83 4.80 9.70", "O 6.54 7.92 9.69", "O -2.70 11.13 9.69", "O -0.85 1.56 9.68", "O -1.79 6.32 9.68", "O 7.40 3.15 9.68", "O 9.71 0.48 9.13", "O 0.52 3.71 9.10", "O 8.77 5.28 9.09", "O 5.12 2.11 9.08", "O -0.44 8.47 9.08", "O -5.02 10.09 9.07", "Si 2.28 10.52 8.50", "Si 6.88 8.93 8.49", "Si 4.14 0.98 8.49", "Si -0.46 2.58 8.48", "Si 7.78 4.15 8.48", "Si -1.42 7.34 8.48", "Si 3.16 5.75 8.45", "O 5.56 9.62 7.88", "O -2.74 8.04 7.87", "O 7.42 0.08 7.87", "O -1.78 3.27 7.87", "O 6.48 4.86 7.86", "O 2.83 1.68 7.86", "O 1.84 6.44 7.85", "O 3.01 9.70 7.32", "O 4.86 0.14 7.31", "O 8.54 3.34 7.30", "O 0.27 1.76 7.30", "O 7.59 8.11 7.30", "O 3.92 4.93 7.29", "O -0.71 6.52 7.28", "Si 4.47 9.44 6.70", "Si -0.11 11.04 6.69", "Si 10.00 3.08 6.69", "Si 1.73 1.48 6.69", "Si -3.82 7.85 6.69", "Si 5.40 4.67 6.68", "Si 0.76 6.25 6.67", "O -0.06 9.54 6.09", "O 10.05 1.58 6.09", "O 4.53 7.95 6.09", "O -4.67 11.14 6.08", "O 9.12 6.35 6.08", "O 5.44 3.17 6.08", "O 0.83 4.75 6.08"]}, "run_times": ["r²SCAN+rVV10 relaxation of the starting surface in our DFT code, with other functionals' single points (133 atoms): 378 s on 16 vCPUs (AMD EPYC).", "r²SCAN+rVV10 relaxations of a gas in our DFT code, with other functionals' single points, 3 runs (2 to 5 atoms): 69 to 1,851 s each on 8 vCPUs (AMD EPYC).", "relaxations with the treatment undone, on the learned potential PET-MAD-S (1.6): 25 s on 16 vCPUs (AMD EPYC 9755).", "HSE06 single points in our DFT code, from r²SCAN+rVV10's states (133 atoms): 1,009 s on 32 vCPUs (AMD EPYC 9755).", "basin hopping on the learned potentials PET-MAD-XS and PET-MAD-S (1.6), 3 runs (137 atoms): 1,660 to 2,229 s each on 16 vCPUs (AMD EPYC).", "random changes to structures, with no calculation, 2 runs: 7 to 9 s each on 4 vCPUs (Intel Xeon).", "relaxations with a learned potential, and not DFT, 3 runs (137 atoms): 1 to 35 s each on one shared H100.", "r²SCAN+rVV10 relaxations of a coverage's candidates in our DFT code, with other functionals' single points, 2 runs (137 atoms): 891 to 6,884 s each on 16 vCPUs (AMD EPYC 9755, Intel Xeon).", "r²SCAN+rVV10 relaxations of the surfaces that products leave behind, in our DFT code, with other functionals' single points (132 atoms): 1,738 s on 16 vCPUs (AMD EPYC 9755).", "HSE06 single points in our DFT code, from r²SCAN+rVV10's states (137 atoms): 87 s on one H100."]}